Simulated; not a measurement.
{"formula": "FeWO3F2", "space_group": "Cmcm", "property": "orbital make-up of the electronic states", "method": {"name": "r²SCAN+U (U = 2.5 eV on Fe and 3 eV on W), with Löwdin's projections of the states", "program": "our DFT code", "known_error": "In our tests on eleven compounds of Cr to Ni, VASP's U, which acts on other orbitals than our DFT code's, gave the d states 1 to 9 points more of the valence edge, in one made the lowest empty state another band's, and moved the d states' centre up by up to 0.4 eV and the anion's p down by up to 0.6 in the five where those were compared, while another choice of orbitals often changes a share by 10 to 60% of itself."}, "notes": ["Our DFT code projects the states on free atoms' orbitals, made orthogonal by Löwdin's method, and our own script averages over energy, so counts and shares are approximate.", "A shell's centre is the mean energy of the middle 80% of its filled states, over all its element's atoms, and its marks are the means around their 10% and 90% points. Its count includes its share of the bonds, so a formally empty shell has one too.", "What a shell has below the lowest energy that is counted, as in the 2s bands of N, O and F, is left out, so its count can be short.", "Energies are from the valence-band top, and states are counted down to −12 eV. A shell may have gaps between its marks, so its centre is a mean and needn't be a level. Weight in a distant band can pull a mark far out, and the centre too.", "The U lowers the filled states of the shell that it acts on and raises the empty ones, so these figures depend on its size.", "The shares of the highest filled and the lowest empty state are means over any states that are degenerate with them. Those within 0.3 eV can differ, since a flatter band nearby can outweigh that state.", "The rest of the states lies in shells that aren't named, such as most elements' outer s, or in no orbital, as between the atoms. Most metals' empty p shells aren't projected on, so their neighbours' counts and shares take in part of that weight.", "These states are calculated without spin–orbit coupling, which would split W 5d.", "The remaining notes are on the crystal's structure and ground state.", "In our tests on oxides, the gap in r²SCAN with a U missed measured ones by 0.5 eV on average, and was about as often too wide as too narrow.", "r²SCAN+U can choose the wrong magnetic order, or give one to a crystal that really has none."], "caution": "The crystal's structure or ground state is in some doubt; see the notes after the results.", "structure": {"cell": {"a": 3.66, "b": 10.202, "c": 9.723}, "sites": [["Fe", "4a", 0, 0, 0], ["W", "4c", 0, 0.2713, 0.25], ["O", "4c", 0, 0.8149, 0.25], ["O", "8f", 0, 0.1616, 0.111], ["F", "8f", 0, 0.431, 0.1103]], "relaxed_in": "r²SCAN+U (U = 2.5 eV on Fe and 3 eV on W)", "starting_structure": "a calculated one from the Open Quantum Materials Database"}, "values": {"filled_shells": {"Fe 3d": {"electrons_per_atom": 6.1, "centre_eV": -3.13, "lower_mark_eV": -6.0, "upper_mark_eV": -0.2}, "W 5d": {"electrons_per_atom": 2.9, "centre_eV": -5.88, "lower_mark_eV": -7.6, "upper_mark_eV": -3.7}, "O 2p": {"electrons_per_atom": 4.8, "centre_eV": -4.19, "lower_mark_eV": -7.0, "upper_mark_eV": -2.2}, "F 2p": {"electrons_per_atom": 5.7, "centre_eV": -4.9, "lower_mark_eV": -6.9, "upper_mark_eV": -3.1}}, "shares_within_0.3_eV_of_the_valence_band_top_percent": {"Fe 3d": 95, "F 2p": 2, "O 2p": 2, "the rest": 1}, "shares_within_0.3_eV_of_the_conduction_band_bottom_percent": {"W 5d": 63, "O 2p": 25, "Fe 3d": 9, "F 2p": 2, "the rest": 2}, "shares_of_the_highest_filled_state_percent": {"Fe 3d": 94, "F 2p": 3, "O 2p": 2, "the rest": 1}, "shares_of_the_lowest_empty_state_percent": {"W 5d": 61, "O 2p": 22, "Fe 3d": 13, "F 2p": 2, "the rest": 1}}, "ground_state": {"method": "r²SCAN+U", "program": "our DFT code", "energy_above_hull_meV_per_atom": 6, "magnetic_order": "antiferromagnetic"}, "notes_on_the_results": {"notes": ["The remaining notes are on the crystal's structure and ground state.", "The crystal's relaxation began in space group P2_1/m with 14 atoms in the primitive cell, and ended within 0.03 Å of the higher symmetry of space group Cmcm.", "The electrons with a U may settle in several states, and this is the lowest that a search found in this cell."]}, "run_times": {"this_property": ["Our DFT code, r²SCAN+U single point with density of states (28 atoms, 60 k-points, 528-point k-mesh for the density of states, spin-polarised): 77 s on 16 vCPUs (AMD EPYC)."]}}